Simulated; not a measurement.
{"series": "Selective deposition: a layer of SiPh(OMe)₃ [trimethoxy(phenyl)silane] on each surface", "what_changes": "the surface", "about": "These values are gathered from the members' own records, and the series may have further members that aren't given here. A pair of members is compared in the methods that have both. The methods disagree on it if two put it in opposite orders, each by more than any stated margin, and it's otherwise too close to tell if one is within that margin. Signs are counted likewise. A percentage is null where the mean size is within the margin. Agreement between methods doesn't show that they're right.", "quantities": [{"quantity": "the energy of adding the first molecule, in eV", "methods_and_checks": [{"for": ["amorphous Al₂O₃ with 7.2 OH per nm²", "amorphous HfO₂ with 6.7 OH per nm²", "amorphous SiO₂ with 4.1 OH per nm²", "amorphous Si₃N₄ with 4.3 NH₂ and 4.3 NH per nm²", "methylated amorphous SiO₂ (a model of SiOCH), with 2.8 Si–CH₃ and 1.4 OH per nm²"], "about": "Plane-wave PAW DFT on slabs in the DFT code, with no zero-point terms. Learned potentials proposed the packings, r²SCAN+rVV10 relaxed them, and any other method is a single point on those. Each energy is that of its own equation, and the full layer is by our own criterion. A lower packing may exist. This method's transition states missed our check against measurements: r²SCAN+rVV10 put 18 of 19, mostly of small molecules on silicon and metals, lower against the gas than experiments do, and was off by 0.38 eV on average (76% of their mean size, or 3.7 decades in a rate at 250 °C), and rev-vdW-DF2 by 0.30 eV (59%). A second check judged r²SCAN+rVV10's mean errors by pass marks that we fixed beforehand. Its measurements are mostly of small molecules, and its desorptions mostly of weakly bound ones, near 200 K. The 55 free-energy barriers to desorption from metals were 22% off, mostly too high, which passes, but is no better than guessing one value for all (rev-vdW-DF2 was 30% off, mostly too low, and misses). Without Au and Ag r²SCAN+rVV10's error is 32%, which would miss. The 31 on bare oxides and graphite were 18% off, which passes (rev-vdW-DF2 was 29% off, and misses). The 20 prefactors of desorption were 1.5 decades off, mostly too high, which only just passes, but is no better than guessing one value for all. The 16 free-energy barriers to a first reaction on metals were 26% off, mostly too low, which misses (rev-vdW-DF2 was 26% off, mostly too low, and misses). The 14 free-energy barriers to a layer's decomposition on metals were 51% off, mostly too high, which misses, and is no better than guessing one value for all (rev-vdW-DF2 was 50% off, and misses). The worst was four times too high, in a perfect layer that left its fragments no free site, and 3 more layers gave no value. The 10 chances that a precursor reacts at a collision were 4.2 decades off, too high in 8, which misses, and is no better than guessing one value for all (rev-vdW-DF2 was 4.0 decades off, too high in 8, and misses). About half of those references are our estimates from the dose that saturates a face, whereas the calculation is for its best site. The 12 chances that H₂ or CH₄ reacts at a collision with a metal were 1.6 decades off, too high in 12, which passes (rev-vdW-DF2 was 1.0 decades off, too high in 10, and passes). The 43 full layers' densities were 27% off, which misses. On metals the outcome was right for 42 of 43 molecules that react on heating, and 18 of 27 that leave whole, which misses. Another 5 of its slowest cases hadn't ended. No rate was checked for a precursor of Mo, Ru or Hf, on a native oxide, or for any precursor on a layer. These are calculated steps on ideal slabs, and no forecast of whether or where a film grows, even where the methods agree. A rule that we built on such steps called 22 of 50 published cases of selective deposition rightly (44%), where always saying “no selectivity” gets 25."}, {"for": ["bare Cu(111)", "bare Mo(110)", "bare TiN(100)"], "about": "Plane-wave PAW DFT on slabs in the DFT code, with no zero-point terms. Learned potentials proposed the packings, r²SCAN+rVV10 relaxed them, and any other method is a single point on those. Each energy is that of its own equation, and the full layer is by our own criterion. A lower packing may exist. This method's transition states missed our check against measurements: r²SCAN+rVV10 put 18 of 19, mostly of small molecules on silicon and metals, lower against the gas than experiments do, and was off by 0.38 eV on average (76% of their mean size, or 3.7 decades in a rate at 250 °C), and rev-vdW-DF2 by 0.30 eV (59%). A second check judged r²SCAN+rVV10's mean errors by pass marks that we fixed beforehand. Its measurements are mostly of small molecules, and its desorptions mostly of weakly bound ones, near 200 K. The 55 free-energy barriers to desorption from metals were 22% off, mostly too high, which passes, but is no better than guessing one value for all (rev-vdW-DF2 was 30% off, mostly too low, and misses). Without Au and Ag r²SCAN+rVV10's error is 32%, which would miss. The 31 on bare oxides and graphite were 18% off, which passes (rev-vdW-DF2 was 29% off, and misses). The 20 prefactors of desorption were 1.5 decades off, mostly too high, which only just passes, but is no better than guessing one value for all. The 16 free-energy barriers to a first reaction on metals were 26% off, mostly too low, which misses (rev-vdW-DF2 was 26% off, mostly too low, and misses). The 14 free-energy barriers to a layer's decomposition on metals were 51% off, mostly too high, which misses, and is no better than guessing one value for all (rev-vdW-DF2 was 50% off, and misses). The worst was four times too high, in a perfect layer that left its fragments no free site, and 3 more layers gave no value. The 10 chances that a precursor reacts at a collision were 4.2 decades off, too high in 8, which misses, and is no better than guessing one value for all (rev-vdW-DF2 was 4.0 decades off, too high in 8, and misses). About half of those references are our estimates from the dose that saturates a face, whereas the calculation is for its best site. The 12 chances that H₂ or CH₄ reacts at a collision with a metal were 1.6 decades off, too high in 12, which passes (rev-vdW-DF2 was 1.0 decades off, too high in 10, and passes). The 43 full layers' densities were 27% off, which misses. On metals the outcome was right for 42 of 43 molecules that react on heating, and 18 of 27 that leave whole, which misses. Another 5 of its slowest cases hadn't ended. No rate was checked for a precursor of Mo, Ru or Hf, on a native oxide, or for any precursor on a layer. The agreement is also counted without RPBE, for lack of a dispersion term. These are calculated steps on ideal slabs, and no forecast of whether or where a film grows, even where the methods agree. A rule that we built on such steps called 22 of 50 published cases of selective deposition rightly (44%), where always saying “no selectivity” gets 25."}], "members": [{"member": "amorphous Al₂O₃ with 7.2 OH per nm²", "note": "SiPh(OMe)₃ + H* → SiC₈H₁₁O₂* + CH₄O, up to 1.8 per nm². Its own record lists a doubt.", "r²SCAN+rVV10": -1.2, "rev-vdW-DF2": -1.08, "optB88-vdW": -1.32, "HSE06-D3(BJ)": -1.4, "ωB97M-V": -1.25}, {"member": "amorphous HfO₂ with 6.7 OH per nm²", "note": "SiPh(OMe)₃ + H* → SiC₈H₁₁O₂* + CH₄O, up to 2.5 per nm². Its own record lists a doubt.", "r²SCAN+rVV10": -1.24, "rev-vdW-DF2": -1.01, "optB88-vdW": -1.28, "HSE06-D3(BJ)": -1.45, "ωB97M-V": -1.36}, {"member": "amorphous SiO₂ with 4.1 OH per nm²", "note": "SiPh(OMe)₃ + H* → SiC₈H₁₁O₂* + CH₄O, up to 2.1 per nm². Its own record lists a doubt.", "r²SCAN+rVV10": -0.96, "rev-vdW-DF2": -0.93, "optB88-vdW": -1.13, "HSE06-D3(BJ)": -1.12, "ωB97M-V": -1.0}, {"member": "amorphous Si₃N₄ with 4.3 NH₂ and 4.3 NH per nm²", "note": "SiPh(OMe)₃ + H* → SiC₈H₁₁O₂* + CH₄O, up to 1.7 per nm². Its own record lists a doubt.", "r²SCAN+rVV10": -0.44, "rev-vdW-DF2": -0.42, "optB88-vdW": -0.62, "HSE06-D3(BJ)": -0.74, "ωB97M-V": -0.59}, {"member": "bare Cu(111)", "note": "SiPh(OMe)₃ → SiC₉H₁₃O₃* + ½ H₂ (scission of one of its C–H bonds), up to 2.0 per nm². Its own record lists a doubt.", "r²SCAN+rVV10": -0.49, "rev-vdW-DF2": 0.03, "optB88-vdW": -0.14, "RPBE": 2.21}, {"member": "bare Mo(110)", "note": "SiPh(OMe)₃ → SiC₉H₁₃O₃* + ½ H₂ (scission of one of its C–H bonds), up to 1.3 per nm².", "r²SCAN+rVV10": -4.38, "rev-vdW-DF2": -3.94, "optB88-vdW": -3.69, "RPBE": -1.01}, {"member": "bare TiN(100)", "note": "SiPh(OMe)₃ → SiC₈H₁₁O₂* + CH₃O*, up to 1.1 per nm². Its own record lists a doubt.", "r²SCAN+rVV10": -2.19, "rev-vdW-DF2": -1.77, "optB88-vdW": -2.03, "RPBE": 0.72}, {"member": "methylated amorphous SiO₂ (a model of SiOCH), with 2.8 Si–CH₃ and 1.4 OH per nm²", "note": "SiPh(OMe)₃ + H* → SiC₈H₁₁O₂* + CH₄O, up to 0.7 per nm². Its own record lists a doubt.", "r²SCAN+rVV10": -0.73, "rev-vdW-DF2": -0.67, "optB88-vdW": -0.93, "HSE06-D3(BJ)": -0.92, "ωB97M-V": -0.82}], "agreement": {"margin": 0.03, "all methods but RPBE": {"on_each_member's_sign": {"agree": 7, "disagree": 0, "too_close_to_tell": 1}, "on_each_pair's_order": {"agree": 26, "disagree": 2}}, "all methods": {"on_each_member's_sign": {"agree": 6, "disagree": 2}, "on_each_pair's_order": {"agree": 26, "disagree": 2}}, "rev-vdW-DF2 against r²SCAN+rVV10": {"on_each_member's_sign": {"agree": 7, "disagree": 0, "too_close_to_tell": 1}, "on_each_pair's_order": {"agree": 26, "disagree": 2}, "mean_difference": 0.23, "mean_absolute_difference_as_percent_of_the_mean_size": 15.8, "mean_absolute_difference_in_changes_between_members_as_percent_of_their_mean_size": 17.8}, "optB88-vdW against r²SCAN+rVV10": {"on_each_member's_sign": {"agree": 8, "disagree": 0}, "on_each_pair's_order": {"agree": 26, "disagree": 2}, "mean_difference": 0.0612, "mean_absolute_difference_as_percent_of_the_mean_size": 16.4, "mean_absolute_difference_in_changes_between_members_as_percent_of_their_mean_size": 26.3}, "HSE06-D3(BJ) against r²SCAN+rVV10": {"on_each_member's_sign": {"agree": 5, "disagree": 0}, "on_each_pair's_order": {"agree": 10, "disagree": 0}, "mean_difference": -0.212, "mean_absolute_difference_as_percent_of_the_mean_size": 23.2, "mean_absolute_difference_in_changes_between_members_as_percent_of_their_mean_size": 14.5}, "ωB97M-V against r²SCAN+rVV10": {"on_each_member's_sign": {"agree": 5, "disagree": 0}, "on_each_pair's_order": {"agree": 10, "disagree": 0}, "mean_difference": -0.09, "mean_absolute_difference_as_percent_of_the_mean_size": 9.8, "mean_absolute_difference_in_changes_between_members_as_percent_of_their_mean_size": 14.0}, "RPBE against r²SCAN+rVV10": {"on_each_member's_sign": {"agree": 1, "disagree": 2}, "on_each_pair's_order": {"agree": 3, "disagree": 0}, "mean_difference": 2.99, "mean_absolute_difference_as_percent_of_the_mean_size": 127.2, "mean_absolute_difference_in_changes_between_members_as_percent_of_their_mean_size": 17.2}}}, {"quantity": "the mean energy of adding a molecule, up to the full layer, in eV", "methods_and_checks": [{"for": ["amorphous Al₂O₃ with 7.2 OH per nm²", "amorphous HfO₂ with 6.7 OH per nm²", "amorphous SiO₂ with 4.1 OH per nm²", "amorphous Si₃N₄ with 4.3 NH₂ and 4.3 NH per nm²", "methylated amorphous SiO₂ (a model of SiOCH), with 2.8 Si–CH₃ and 1.4 OH per nm²"], "about": "Plane-wave PAW DFT on slabs in the DFT code, with no zero-point terms. Learned potentials proposed the packings, r²SCAN+rVV10 relaxed them, and any other method is a single point on those. Each energy is that of its own equation, and the full layer is by our own criterion. A lower packing may exist. This method's transition states missed our check against measurements: r²SCAN+rVV10 put 18 of 19, mostly of small molecules on silicon and metals, lower against the gas than experiments do, and was off by 0.38 eV on average (76% of their mean size, or 3.7 decades in a rate at 250 °C), and rev-vdW-DF2 by 0.30 eV (59%). A second check judged r²SCAN+rVV10's mean errors by pass marks that we fixed beforehand. Its measurements are mostly of small molecules, and its desorptions mostly of weakly bound ones, near 200 K. The 55 free-energy barriers to desorption from metals were 22% off, mostly too high, which passes, but is no better than guessing one value for all (rev-vdW-DF2 was 30% off, mostly too low, and misses). Without Au and Ag r²SCAN+rVV10's error is 32%, which would miss. The 31 on bare oxides and graphite were 18% off, which passes (rev-vdW-DF2 was 29% off, and misses). The 20 prefactors of desorption were 1.5 decades off, mostly too high, which only just passes, but is no better than guessing one value for all. The 16 free-energy barriers to a first reaction on metals were 26% off, mostly too low, which misses (rev-vdW-DF2 was 26% off, mostly too low, and misses). The 14 free-energy barriers to a layer's decomposition on metals were 51% off, mostly too high, which misses, and is no better than guessing one value for all (rev-vdW-DF2 was 50% off, and misses). The worst was four times too high, in a perfect layer that left its fragments no free site, and 3 more layers gave no value. The 10 chances that a precursor reacts at a collision were 4.2 decades off, too high in 8, which misses, and is no better than guessing one value for all (rev-vdW-DF2 was 4.0 decades off, too high in 8, and misses). About half of those references are our estimates from the dose that saturates a face, whereas the calculation is for its best site. The 12 chances that H₂ or CH₄ reacts at a collision with a metal were 1.6 decades off, too high in 12, which passes (rev-vdW-DF2 was 1.0 decades off, too high in 10, and passes). The 43 full layers' densities were 27% off, which misses. On metals the outcome was right for 42 of 43 molecules that react on heating, and 18 of 27 that leave whole, which misses. Another 5 of its slowest cases hadn't ended. No rate was checked for a precursor of Mo, Ru or Hf, on a native oxide, or for any precursor on a layer. These are calculated steps on ideal slabs, and no forecast of whether or where a film grows, even where the methods agree. A rule that we built on such steps called 22 of 50 published cases of selective deposition rightly (44%), where always saying “no selectivity” gets 25."}, {"for": ["bare Cu(111)", "bare Mo(110)", "bare TiN(100)"], "about": "Plane-wave PAW DFT on slabs in the DFT code, with no zero-point terms. Learned potentials proposed the packings, r²SCAN+rVV10 relaxed them, and any other method is a single point on those. Each energy is that of its own equation, and the full layer is by our own criterion. A lower packing may exist. This method's transition states missed our check against measurements: r²SCAN+rVV10 put 18 of 19, mostly of small molecules on silicon and metals, lower against the gas than experiments do, and was off by 0.38 eV on average (76% of their mean size, or 3.7 decades in a rate at 250 °C), and rev-vdW-DF2 by 0.30 eV (59%). A second check judged r²SCAN+rVV10's mean errors by pass marks that we fixed beforehand. Its measurements are mostly of small molecules, and its desorptions mostly of weakly bound ones, near 200 K. The 55 free-energy barriers to desorption from metals were 22% off, mostly too high, which passes, but is no better than guessing one value for all (rev-vdW-DF2 was 30% off, mostly too low, and misses). Without Au and Ag r²SCAN+rVV10's error is 32%, which would miss. The 31 on bare oxides and graphite were 18% off, which passes (rev-vdW-DF2 was 29% off, and misses). The 20 prefactors of desorption were 1.5 decades off, mostly too high, which only just passes, but is no better than guessing one value for all. The 16 free-energy barriers to a first reaction on metals were 26% off, mostly too low, which misses (rev-vdW-DF2 was 26% off, mostly too low, and misses). The 14 free-energy barriers to a layer's decomposition on metals were 51% off, mostly too high, which misses, and is no better than guessing one value for all (rev-vdW-DF2 was 50% off, and misses). The worst was four times too high, in a perfect layer that left its fragments no free site, and 3 more layers gave no value. The 10 chances that a precursor reacts at a collision were 4.2 decades off, too high in 8, which misses, and is no better than guessing one value for all (rev-vdW-DF2 was 4.0 decades off, too high in 8, and misses). About half of those references are our estimates from the dose that saturates a face, whereas the calculation is for its best site. The 12 chances that H₂ or CH₄ reacts at a collision with a metal were 1.6 decades off, too high in 12, which passes (rev-vdW-DF2 was 1.0 decades off, too high in 10, and passes). The 43 full layers' densities were 27% off, which misses. On metals the outcome was right for 42 of 43 molecules that react on heating, and 18 of 27 that leave whole, which misses. Another 5 of its slowest cases hadn't ended. No rate was checked for a precursor of Mo, Ru or Hf, on a native oxide, or for any precursor on a layer. The agreement is also counted without RPBE, for lack of a dispersion term. These are calculated steps on ideal slabs, and no forecast of whether or where a film grows, even where the methods agree. A rule that we built on such steps called 22 of 50 published cases of selective deposition rightly (44%), where always saying “no selectivity” gets 25."}], "members": [{"member": "amorphous Al₂O₃ with 7.2 OH per nm²", "note": "SiPh(OMe)₃ + H* → SiC₈H₁₁O₂* + CH₄O, up to 1.8 per nm². Its own record lists a doubt.", "r²SCAN+rVV10": -1.09, "rev-vdW-DF2": -0.97, "optB88-vdW": -1.25, "HSE06-D3(BJ)": -1.28, "ωB97M-V": -1.17}, {"member": "amorphous HfO₂ with 6.7 OH per nm²", "note": "SiPh(OMe)₃ + H* → SiC₈H₁₁O₂* + CH₄O, up to 2.5 per nm². Its own record lists a doubt.", "r²SCAN+rVV10": -0.93, "rev-vdW-DF2": -0.73, "optB88-vdW": -1.05, "HSE06-D3(BJ)": -1.11, "ωB97M-V": -1.07}, {"member": "amorphous SiO₂ with 4.1 OH per nm²", "note": "SiPh(OMe)₃ + H* → SiC₈H₁₁O₂* + CH₄O, up to 2.1 per nm². Its own record lists a doubt.", "r²SCAN+rVV10": -0.79, "rev-vdW-DF2": -0.7, "optB88-vdW": -1.01, "HSE06-D3(BJ)": -0.93, "ωB97M-V": -0.91}, {"member": "amorphous Si₃N₄ with 4.3 NH₂ and 4.3 NH per nm²", "note": "SiPh(OMe)₃ + H* → SiC₈H₁₁O₂* + CH₄O, up to 1.7 per nm². Its own record lists a doubt.", "r²SCAN+rVV10": -0.39, "rev-vdW-DF2": -0.35, "optB88-vdW": -0.6, "HSE06-D3(BJ)": -0.65, "ωB97M-V": -0.55}, {"member": "bare Cu(111)", "note": "SiPh(OMe)₃ → SiC₉H₁₃O₃* + ½ H₂ (scission of one of its C–H bonds), up to 2.0 per nm². Its own record lists a doubt.", "r²SCAN+rVV10": -0.29, "rev-vdW-DF2": 0.09, "optB88-vdW": -0.18, "RPBE": 2.28}, {"member": "bare Mo(110)", "note": "SiPh(OMe)₃ → SiC₉H₁₃O₃* + ½ H₂ (scission of one of its C–H bonds), up to 1.3 per nm².", "r²SCAN+rVV10": -4.2, "rev-vdW-DF2": -3.73, "optB88-vdW": -3.48, "RPBE": -0.58}, {"member": "bare TiN(100)", "note": "SiPh(OMe)₃ → SiC₈H₁₁O₂* + CH₃O*, up to 1.1 per nm². Its own record lists a doubt.", "r²SCAN+rVV10": -2.18, "rev-vdW-DF2": -1.77, "optB88-vdW": -2.08, "RPBE": 0.74}, {"member": "methylated amorphous SiO₂ (a model of SiOCH), with 2.8 Si–CH₃ and 1.4 OH per nm²", "note": "SiPh(OMe)₃ + H* → SiC₈H₁₁O₂* + CH₄O, up to 0.7 per nm². Its own record lists a doubt.", "r²SCAN+rVV10": -0.73, "rev-vdW-DF2": -0.67, "optB88-vdW": -0.93, "HSE06-D3(BJ)": -0.92, "ωB97M-V": -0.82}], "agreement": {"margin": 0.03, "all methods but RPBE": {"on_each_member's_sign": {"agree": 7, "disagree": 1}, "on_each_pair's_order": {"agree": 26, "disagree": 0, "too_close_to_tell": 2}}, "all methods": {"on_each_member's_sign": {"agree": 6, "disagree": 2}, "on_each_pair's_order": {"agree": 26, "disagree": 0, "too_close_to_tell": 2}}, "rev-vdW-DF2 against r²SCAN+rVV10": {"on_each_member's_sign": {"agree": 7, "disagree": 1}, "on_each_pair's_order": {"agree": 26, "disagree": 0, "too_close_to_tell": 2}, "mean_difference": 0.221, "mean_absolute_difference_as_percent_of_the_mean_size": 16.7, "mean_absolute_difference_in_changes_between_members_as_percent_of_their_mean_size": 15.2}, "optB88-vdW against r²SCAN+rVV10": {"on_each_member's_sign": {"agree": 8, "disagree": 0}, "on_each_pair's_order": {"agree": 28, "disagree": 0}, "mean_difference": 0.0025, "mean_absolute_difference_as_percent_of_the_mean_size": 17.4, "mean_absolute_difference_in_changes_between_members_as_percent_of_their_mean_size": 24.3}, "HSE06-D3(BJ) against r²SCAN+rVV10": {"on_each_member's_sign": {"agree": 5, "disagree": 0}, "on_each_pair's_order": {"agree": 9, "disagree": 0, "too_close_to_tell": 1}, "mean_difference": -0.192, "mean_absolute_difference_as_percent_of_the_mean_size": 24.4, "mean_absolute_difference_in_changes_between_members_as_percent_of_their_mean_size": 15.6}, "ωB97M-V against r²SCAN+rVV10": {"on_each_member's_sign": {"agree": 5, "disagree": 0}, "on_each_pair's_order": {"agree": 10, "disagree": 0}, "mean_difference": -0.118, "mean_absolute_difference_as_percent_of_the_mean_size": 15.0, "mean_absolute_difference_in_changes_between_members_as_percent_of_their_mean_size": 13.1}, "RPBE against r²SCAN+rVV10": {"on_each_member's_sign": {"agree": 1, "disagree": 2}, "on_each_pair's_order": {"agree": 3, "disagree": 0}, "mean_difference": 3.04, "mean_absolute_difference_as_percent_of_the_mean_size": 136.6, "mean_absolute_difference_in_changes_between_members_as_percent_of_their_mean_size": 26.9}}}]}